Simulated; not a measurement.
{"formula": "HgGa4As4Se", "space_group": "R3m", "property": "second-order optical susceptibility", "method": {"name": "r²SCAN perturbation theory to third order, for the electrons at low frequency with the ions held, on the structure from r²SCAN+rVV10", "program": "The DFT code, with our own scripts for the figures over directions", "known_error": "The error of these figures isn't known, since our tests against measurement counted no such run."}, "notes": ["The response has local fields but no excitons, and keeps r²SCAN's own gap, which is about 0.6 eV on its k-mesh, though a mesh can miss the band edges.", "The values leave out spin–orbit coupling.", "The remaining notes are on the crystal's structure and ground state.", "Without spin–orbit coupling, a narrow gap in r²SCAN+rVV10 of a compound of Sb, Te, Hg or Tl can be too wide as well as too narrow.", "With spin–orbit coupling a gap in r²SCAN+rVV10 is usually too narrow, so it needn't be nearer the real one than the gap without."], "caution": "Some of these results are doubtful; see the notes after them.", "structure": {"cell": {"a": 4.026, "c": 50.365}, "sites": [["Hg", "3a", 0, 0, 0], ["Ga", "3a", 0, 0, 0.1949], ["Ga", "3a", 0, 0, 0.3992], ["Ga", "3a", 0, 0, 0.5925], ["Ga", "3a", 0, 0, 0.7971], ["As", "3a", 0, 0, 0.0503], ["As", "3a", 0, 0, 0.2436], ["As", "3a", 0, 0, 0.4479], ["As", "3a", 0, 0, 0.8457], ["Se", "3a", 0, 0, 0.6402]], "relaxed_in": "r²SCAN+rVV10", "starting_structure": "a calculated one, made by putting other elements into a structure from the Materials Project or the Crystallography Open Database and relaxing it with the learned potential PET-OMat"}, "values": {"powder_d_pm_per_V": null, "largest_d_with_pump_and_harmonic_polarised_alike_pm_per_V": null}, "ground_state": {"method": "r²SCAN+rVV10", "program": "dft", "energy_above_hull_meV_per_atom": 17, "magnetic_order": "none"}, "notes_on_the_results": {"notes": ["This run failed a check, so its figures are only in these notes, as calculated, and aren't given as values. In r²SCAN+rVV10 the least direct gap is only 0.56 eV, under our limit of 0.7 eV, below which a response of third order depends strongly on the gap, and may not be converged.", "d = χ⁽²⁾/2 in pm/V, with x along a and z along c: d₃₃ = +156, d₂₂ = −112, d₃₁ = −105, and symmetry gives the rest.", "Kurtz and Perry's root mean square over orientations, as for a powder, is 131 pm/V. With the pump and its harmonic polarised alike, d reaches 183 pm/V, at θ = 68° from z and φ = −30° from x.", "The electrons' refractive index at low frequency is 3.410 for light polarised across c and 3.472 along it. Miller's ratio, the powder's d over the cube of the mean susceptibility of 10.8, is 0.104 pm/V. The run bounds its own numerical error at 0.16 pm/V in an entry of d."]}, "run_times": {"this_property": ["r²SCAN DFPT Raman tensors and χ⁽²⁾ with their ground state (10 atoms, 49 k-points, 1,323-point k-mesh for the density and further k-points of its own for the field's response): 13 min on 16 vCPUs (AMD EPYC)."]}}